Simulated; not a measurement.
{"formula": "Cs2CuMnS4", "space_group": "Fddd", "property": "band gap", "method": {"name": "HSE06, without phonons or spin–orbit coupling", "program": "dft", "known_error": "In our tests on 44 magnetic insulators of 3d metals, HSE06 missed the measured gap, mostly an edge of absorption, by 0.7 eV on average, and was usually too wide."}, "notes": ["The least direct gap is taken within one spin.", "HSE06's band edges were sought on its k-mesh, at points where the ground state's bands lie at or near their edges, and where its own levels pointed to a narrower gap. So a place that symmetry doesn't fix is usually taken from those bands, and is only rough.", "HSE06 can hold up moments and open a false gap in a compound that is really a metal, as many with one d electron or a mixed valence are.", "Coordinates of k are in the reciprocal axes of the conventional cell.", "The remaining notes are on the crystal's structure and ground state.", "r²SCAN+rVV10 can choose the wrong magnetic order, or give one to a crystal that really has none."], "caution": "The crystal's structure or ground state is in some doubt; see the notes after the results.", "values": {"band_gap_eV": 0.83, "gap_type": "indirect", "valence_top_at": "near k = (0.51, 0.03, 0.57)", "conduction_bottom_at": "near k = (0.05, 1, 1)", "least_direct_gap_eV": 1.01, "least_direct_gap_at": "near k = (0.5, 0.04, 0.25)"}, "structure": {"origin_choice": 2, "cell": {"a": 5.533, "b": 13.529, "c": 23.911}, "sites": [["Cs", "16g", 0.125, 0.125, 0.3016], ["Cu", "8a", 0.125, 0.125, 0.125], ["Mn", "8b", 0.125, 0.125, 0.625], ["S", "32h", 0.1055, 0.2854, 0.8245]], "relaxed_in": "r²SCAN+rVV10", "starting_structure": "a calculated one from the Alexandria database"}, "ground_state": {"method": "r²SCAN+rVV10", "program": "dft", "energy_above_hull_meV_per_atom": 25, "band_gap_eV": 0.4, "magnetic_order": "ferromagnetic", "kind_of_order_is_decided_in_this_method": false}, "notes_on_the_results": {"notes": ["Both edges belong to the majority spin.", "The remaining notes are on the crystal's structure and ground state.", "The magnetic order is undecided, since the lowest states are too close to rank with confidence."]}, "run_times": {"this_property": ["HSE06 single point with band energies (16 atoms, 24 k-points, bands at 4 k-points, spin-polarised): 83 s on 16 vCPUs (Intel Xeon).", "HSE06 single point with band energies (16 atoms, 24 k-points, bands at 4 k-points, spin-polarised): 39 s on 32 vCPUs (Intel Xeon).", "PBEsol+U single point, 2 runs (16 atoms, 9 k-points, spin-polarised): 14 to 16 s each on 4 vCPUs (Intel Xeon).", "PBEsol+U search for the lowest filling of the orbitals (16 atoms, 9 k-points, spin-polarised, light settings): 15 s on 4 vCPUs (Intel Xeon).", "Together these used 46 vCPU-minutes."]}}